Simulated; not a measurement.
{"formula": "Mg2ZrAg3", "space_group": "P4/mmm", "property": "magnetic ground state among collinear orders", "method": {"name": "r²SCAN", "program": "dft", "known_error": "On metals with no moment on V to Ni or in an f shell in our tests, it told rightly whether a magnet has a net moment or is an antiferromagnet in 4 of 7, gave moments to 7 of 18 that have no magnetic order, and made weak magnets' moments several times too large. Its competing phases and elements may have used any of our builds. Put on one zero, their energies agreed within 0.13 meV per atom in nine of ten, but about one magnetic run in fifty ended in another state."}, "notes": ["The moments are spins alone, and a site's is that within a sphere whose radius is about 0.4 of its atom's shortest bond.", "r²SCAN can give a metal moments that are too large, or that the real one lacks, and can choose the wrong order."], "caution": "Some of these results are doubtful; see the notes after them.", "values": {"magnetic_order": "antiferromagnetic", "kind_of_order_is_decided_in_this_method": true, "net_moment_μB_per_formula_unit": 0.0, "site_moments_μB": {"Zr": [0.51, -0.51]}, "list_of_orders": [{"order": "spins opposed in none of the Zr–Zr pairs at 3.21 Å and half at 10.91 Å", "energy_meV_per_magnetic_atom": -4.6}, {"order": "the ground state's order (spins opposed in none of the Zr–Zr pairs at 3.21 Å and all at 10.91 Å)", "energy_meV_per_magnetic_atom": -1.9}, {"order": "parallel spins", "energy_meV_per_magnetic_atom": 0}, {"order": "spins opposed in 1/4 of the Zr–Zr pairs at 3.21 Å and none at 10.91 Å", "energy_meV_per_magnetic_atom": 9.1}]}, "structure": {"cell": {"a": 3.229, "c": 10.765}, "sites": [["Mg", "2g", 0, 0, 0.3391], ["Zr", "1a", 0, 0, 0], ["Ag", "1d", 0.5, 0.5, 0.5], ["Ag", "2h", 0.5, 0.5, 0.1824]], "relaxed_in": "r²SCAN", "starting_structure": "a calculated one from the Alexandria database"}, "ground_state": {"method": "r²SCAN", "program": "dft", "energy_above_hull_meV_per_atom": 39}, "notes_on_the_results": {"notes": ["By their coarse meshes of k-points, the list's energies can be several meV off.", "Spins are parallel out to 10.21 Å, and opposed in all of the Zr–Zr pairs at 10.77 Å and in all at 11.24 Å. The spins form alternating (001) layers, 10.8 Å apart.", "This is the lowest state found from ten collinear starts. The list's distances and energies, per Zr, are from rougher runs with fewer k-points, on the structure relaxed from parallel spins. With the two compared states relaxed and with the full k-points, this state lies 5.4 meV per Zr below parallel spins. The order that is lowest in the list ends 2.4 meV per Zr above this one. The list leaves out further states, from +16.9 up."]}}